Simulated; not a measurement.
{"formula": "Ba2BN2F", "space_group": "Pnma", "property": "point defect", "of": {"defect": "F vacancy"}, "method": {"name": "DD-RSH-CAM supercell at one k-point, with the atoms held where r²SCAN left them after a search in PBEsol, and corrected for its size", "program": "VASP 6.6.1, with our DFT code for the band gap and the permittivities, and pydefect 0.10.1 for the correction", "known_error": "Seven anion vacancies' levels were 0.2 eV from measured ones on average."}, "notes": ["Charges from +1 to −1 were calculated, in a supercell of 72 atoms whose images lie 10.5 Å apart. There, at one mean-value k-point, away from Γ, VASP relaxed six defect structures with PBEsol, and then, with r²SCAN, the best at each charge that the defect held. A relaxation stops, often at its first step in the second functional, once it is predicted to gain under 4 meV more in the first or 8 meV in the second, and that gain is counted. One that runs out of steps may have up to 50 meV left. The size correction (after Kumagai and Oba) uses a static permittivity of 12.8 to 13.0 by axis.", "In our tests on seven alkali halides, DD-RSH-CAM's gap was within 0.45 eV of the measured one in five, and 0.8 and 1.3 eV too wide in the two fluorides. So this gap may be too wide, and levels may lie nearer one edge or both than is given.", "The remaining notes are on the crystal's structure and ground state.", "The gap in r²SCAN is typically 20 to 30% too narrow, by our tests."], "values": {"host_band_gap_eV": 4.84, "stable_charges": [1, 0, -1], "transition_levels": [{"charges": "+1/0", "above_valence_band_eV": 3.06, "below_conduction_band_eV": 1.77}, {"charges": "0/-1", "above_valence_band_eV": 4.33, "below_conduction_band_eV": 0.51}]}, "structure": {"cell": {"a": 10.607, "b": 4.192, "c": 10.536}, "sites": [["Ba", "4c", 0.0287, 0.25, 0.1654], ["Ba", "4c", 0.1777, 0.25, 0.5144], ["B", "4c", 0.2226, 0.25, 0.8299], ["N", "4c", 0.1422, 0.25, 0.9293], ["N", "4c", 0.3111, 0.25, 0.7397], ["F", "4c", 0.4495, 0.25, 0.0949]], "relaxed_in": "r²SCAN", "starting_structure": "a guess, made by putting other elements into another crystal's structure, and relaxing or resizing it with learned potentials"}, "ground_state": {"method": "r²SCAN", "program": "our DFT code", "energy_above_hull_meV_per_atom": 0, "magnetic_order": "none"}, "notes_on_the_results": {"notes": ["VASP then ran DD-RSH-CAM on three of the defect's structures and on the perfect cell, with the atoms held. Those are the states that were stable in r²SCAN or might become so, and the hybrid hasn't tested any other charge. The valence-band top is the perfect cell's highest level, moved by r²SCAN's step from its k-point to the true top, and the gap of 4.8 eV is DD-RSH-CAM's by our DFT code. DD-RSH-CAM's share of exact exchange falls from 100% at short range to 28% at long range, which is the inverse of the crystal's electronic permittivity, and is half way between at 0.4 Å.", "As the Fermi level rises through the gap, the defect's charge goes from +1 to 0, then −1. (+1/0) lies 3.06 eV above the valence-band top and 1.77 eV below the conduction-band bottom. (0/−1) lies 4.33 eV above the valence-band top and 0.51 eV below the conduction-band bottom.", "Counting from the valence-band top, the study from r²SCAN's energies, in HSE06's gap of 3.7 eV, has (+1/0) at 2.25 eV; (0/−1) at 3.60 eV. That puts (+1/0) 1.44 eV and (0/−1) 0.09 eV below HSE06's conduction-band bottom.", "At a charge of +1, its 4 nearest Ba (at first 2.63 to 2.68 Å away) move about 0.15 Å outwards, and its 2 nearest F (at first 3.09 Å away) move about 0.2 Å inwards. At a charge of 0, with one unpaired electron and 78% of the atoms' spin on four Ba, its 4 nearest Ba (at first 2.63 to 2.68 Å away) move by under 0.05 Å on average, and its 2 nearest F (at first 3.09 Å away) move by under 0.05 Å on average. At a charge of −1, its 4 nearest Ba (at first 2.63 to 2.68 Å away) move by under 0.05 Å on average, and its 2 nearest F (at first 3.09 Å away) move by under 0.05 Å on average."]}, "run_times": {"this_property": ["Our DFT code, r²SCAN DFPT permittivity and Born charges with their ground state (24 atoms, 32 k-points, further k-points of its own for the field's response): 25 s on 16 vCPUs (AMD EPYC).", "Our DFT code, RPA@r²SCAN dielectric matrix at one q-point with its ground state (24 atoms, 2 k-points, 1,954 empty bands, 150 eV screening cutoff): 1.8 min on 16 vCPUs (Intel Xeon).", "Our DFT code, DD-RSH-CAM single point (24 atoms, 32 k-points): 2.0 min on 32 vCPUs (Intel Xeon).", "Our DFT code, DD-RSH-CAM's screened stand-in single point with band energies (24 atoms, 32 k-points, bands at 1 k-point): 3.0 min on 32 vCPUs (Intel Xeon).", "Our DFT code, r²SCAN single point (24 atoms, 24 k-points): 17 s on 4 vCPUs (AMD EPYC).", "Our DFT code, HSE06 single point with band energies (24 atoms, 32 k-points, bands at 1 k-point): 1.7 min on 32 vCPUs (AMD EPYC).", "Our DFT code, r²SCAN single point with band energies (24 atoms, 63 k-points, bands at 4 k-points): 26 s on 4 vCPUs (AMD EPYC).", "Our DFT code, r²SCAN DFPT Γ-point phonons, permittivity and Born charges with their ground state (24 atoms, 32 k-points, further k-points of its own for the field's response): 66 s on 16 vCPUs (AMD EPYC).", "pydefect, finite-size charge corrections, 7 runs: 2 to 3 s each on 4 vCPUs, summing to 17 s.", "Its runs, timed or not, include those on the perfect crystal, and the semilocal search for the defect's structures."]}}